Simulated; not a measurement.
{"material": "amorphous Al₀.₆Ta₀.₄O₁.₆₃N₀.₁₈ on monolayer MoTe₂", "family": "amorphous insulators on monolayer channels", "design": {"channel": "MoTe2", "host": "Al", "guest": "Ta", "share": 0.4, "nitrogen": 0.1}, "what": "one cell of amorphous Al₀.₆Ta₀.₄O₁.₆₃N₀.₁₈", "formula": "Al24Ta16N8O64", "method": "Quenched from the melt with the learned potential PET-MAD, which also gave the vibrations, and relaxed with its cell in r²SCAN (our DFT code). The gap with vibrations is from one snapshot, so its difference from the gap at rest is noisy. A gap is at Γ. It passes over one filled level for every 20 anions, and up to as many empty ones that are spread over fewer than ten atoms. The optical permittivity is from r²SCAN in VASP.", "check_against_measurements": {"summary": "This method failed its check, against 20 barriers for holes by photoemission on MoS₂ and WS₂ of one or more layers. A change of insulator was 1.31 eV off (root mean square), where 0.5 was allowed and predicting no change gives 1.28. The values were 1.0 eV off, and the worst, one each of TiO₂ and ZnO, 2.5 eV. Three changes of channel on silica were 0.95 eV off, against 0.57. Six conduction edges by internal photoemission were from 0.4 eV too low to 1.4 eV too high. These figures are from before hydrogen was tethered to the anions in the melt. The channel's gap, which the barrier for electrons subtracts, is unchecked, as are the density, the permittivity and the bonds.", "properties": {}}, "caveats": ["By our own rule, a cell is partly crystallised if its cations' strongest Bragg peak is over half a perfect crystal's. Glassy ones have 0.15 to 0.4 of it, and some lie between.", "The hybrid's gaps of these glasses can miss those of real films by about 2 eV either way. Silica's is 9.9 eV against a measured 8.9 (Afanas'ev and Stesmans, 2000)."], "quench_ps": 13.8, "partly_crystallised": false, "density_g_cm3": 5.399, "optical_permittivity_zz": 3.563, "gap_ev": {"r2scan": 3.907, "hse06": 4.9, "dielectric_dependent_pbe0": 5.937, "dielectric_dependent_pbe0_with_vibrations": 5.501}, "cations": {"Al": {"anions_around": 4.417, "median_bond_angstrom": 1.803}, "Ta": {"anions_around": 5.5, "median_bond_angstrom": 1.984}}, "largest_force_left_ev_angstrom": 0.032, "structure_from_learned_potential": {"lattice_angstrom": [[11.32, 0.0, 0.0], [0.0, 11.32, 0.0], [0.0, 0.0, 11.32]], "sites_fractional": [["Ta", 0.0427, 0.553, 0.0304], ["Al", 0.881, 0.2281, 0.6503], ["O", 0.4617, 0.0801, 0.7349], ["Ta", 0.9815, 0.5081, 0.7325], ["N", 0.2371, 0.961, 0.07], ["O", 0.0996, 0.5197, 0.6125], ["Ta", 0.9831, 0.0096, 0.4911], ["Ta", 0.5227, 0.1292, 0.8814], ["Ta", 0.4429, 0.366, 0.719], ["O", 0.6843, 0.4939, 0.9745], ["Al", 0.5669, 0.2384, 0.2487], ["O", 0.4924, 0.2934, 0.8689], ["O", 0.3305, 0.5702, 0.9524], ["O", 0.3425, 0.4644, 0.2057], ["O", 0.3123, 0.9363, 0.6923], ["O", 0.2462, 0.7044, 0.7262], ["O", 0.6789, 0.4749, 0.4561], ["O", 0.0731, 0.867, 0.8023], ["O", 0.0326, 0.3639, 0.4583], ["Ta", 0.6711, 0.6266, 0.3874], ["O", 0.0961, 0.161, 0.0309], ["O", 0.1713, 0.6709, 0.0723], ["O", 0.3243, 0.4939, 0.7385], ["Ta", 0.3733, 0.625, 0.62], ["O", 0.6492, 0.3204, 0.1498], ["Ta", 0.4592, 0.9423, 0.5926], ["N", 0.4732, 0.765, 0.6345], ["O", 0.514, 0.2876, 0.5747], ["O", 0.0263, 0.869, 0.0601], ["O", 0.9353, 0.0432, 0.9145], ["O", 0.3269, 0.0463, 0.2803], ["Al", 0.8025, 0.8959, 0.2814], ["Ta", 0.7437, 0.4514, 0.1308], ["Al", 0.3062, 0.3267, 0.2762], ["O", 0.1867, 0.08, 0.8199], ["O", 0.1556, 0.8726, 0.3077], ["Al", 0.8091, 0.1296, 0.8895], ["Al", 0.7792, 0.9798, 0.6604], ["O", 0.899, 0.473, 0.0503], ["Al", 0.2954, 0.1015, 0.7078], ["Al", 0.886, 0.7831, 0.0618], ["Ta", 0.3451, 0.599, 0.1144], ["O", 0.9389, 0.6744, 0.6721], ["O", 0.9043, 0.193, 0.3577], ["O", 0.7868, 0.8565, 0.7701], ["O", 0.8095, 0.9139, 0.1245], ["Al", 0.686, 0.0898, 0.4187], ["O", 0.145, 0.2919, 0.2558], ["N", 0.0825, 0.5452, 0.8614], ["Ta", 0.0972, 0.0197, 0.9461], ["Al", 0.1633, 0.2758, 0.103], ["O", 0.9083, 0.7126, 0.9178], ["O", 0.788, 0.2776, 0.9144], ["O", 0.3202, 0.2602, 0.7037], ["Al", 0.2371, 0.5855, 0.8328], ["Al", 0.4438, 0.1894, 0.4751], ["O", 0.8224, 0.5233, 0.8063], ["Al", 0.6276, 0.7199, 0.1512], ["Al", 0.73, 0.4014, 0.8523], ["N", 0.2862, 0.6261, 0.4801], ["Al", 0.1812, 0.8513, 0.6902], ["O", 0.9517, 0.6645, 0.1595], ["O", 0.7013, 0.7791, 0.2911], ["O", 0.6344, 0.3881, 0.7301], ["N", 0.6674, 0.0652, 0.9515], ["O", 0.4397, 0.2602, 0.3349], ["O", 0.9507, 0.3476, 0.722], ["O", 0.0873, 0.5573, 0.3249], ["O", 0.4131, 0.0738, 0.979], ["O", 0.8583, 0.4292, 0.2797], ["Al", 0.8144, 0.3154, 0.3902], ["Al", 0.7563, 0.6318, 0.9134], ["N", 0.1125, 0.0962, 0.4064], ["O", 0.6366, 0.6793, 0.8256], ["O", 0.5129, 0.6691, 0.3908], ["O", 0.4917, 0.5041, 0.6093], ["O", 0.3764, 0.8708, 0.4492], ["Al", 0.9375, 0.5746, 0.2923], ["O", 0.1335, 0.4242, 0.0647], ["Al", 0.3667, 0.7265, 0.3785], ["Al", 0.0504, 0.2396, 0.3662], ["O", 0.7869, 0.3055, 0.5502], ["Al", 0.9339, 0.7967, 0.782], ["N", 0.6189, 0.9371, 0.6525], ["Al", 0.3536, 0.0826, 0.1282], ["O", 0.9224, 0.9012, 0.3699], ["O", 0.7938, 0.1212, 0.7333], ["O", 0.3138, 0.7318, 0.2289], ["O", 0.5408, 0.064, 0.4728], ["Ta", 0.6501, 0.9988, 0.1113], ["O", 0.7058, 0.0187, 0.2821], ["O", 0.9101, 0.8812, 0.6005], ["Ta", 0.2369, 0.9883, 0.4031], ["O", 0.7202, 0.7111, 0.5547], ["O", 0.7413, 0.7125, 0.0472], ["O", 0.7946, 0.0426, 0.5137], ["N", 0.6772, 0.5679, 0.2272], ["Ta", 0.6374, 0.7704, 0.6903], ["O", 0.3319, 0.0921, 0.5389], ["O", 0.2732, 0.3755, 0.427], ["Al", 0.8787, 0.7371, 0.5398], ["O", 0.5641, 0.8664, 0.1108], ["O", 0.3133, 0.2366, 0.1306], ["Al", 0.6473, 0.3807, 0.5742], ["O", 0.9882, 0.1283, 0.6066], ["O", 0.1294, 0.9131, 0.5482], ["O", 0.5289, 0.1088, 0.1685], ["Ta", 0.1688, 0.8338, 0.147], ["O", 0.4976, 0.6458, 0.1078], ["O", 0.8682, 0.6465, 0.4116], ["Ta", 0.1533, 0.4827, 0.4567], ["O", 0.6721, 0.2372, 0.3655]]}, "structure_after_r2scan": {"lattice_angstrom": [[11.255, -0.206, -0.232], [-0.206, 11.222, 0.201], [-0.232, 0.201, 11.406]], "sites_fractional": [["Ta", 0.0355, 0.5619, 0.0213], ["Al", 0.8842, 0.2272, 0.6608], ["O", 0.4697, 0.0836, 0.7436], ["Ta", 0.9773, 0.5145, 0.7246], ["N", 0.2385, 0.9667, 0.0708], ["O", 0.0923, 0.5094, 0.6031], ["Ta", 0.98, 0.0243, 0.5056], ["Ta", 0.5284, 0.1383, 0.8887], ["Ta", 0.4484, 0.3664, 0.7135], ["O", 0.687, 0.4934, 0.9692], ["Al", 0.5663, 0.2386, 0.2535], ["O", 0.5009, 0.3042, 0.8688], ["O", 0.3236, 0.5722, 0.9587], ["O", 0.3333, 0.4701, 0.2158], ["O", 0.3201, 0.9307, 0.6977], ["O", 0.2439, 0.6983, 0.7223], ["O", 0.6699, 0.4791, 0.4666], ["O", 0.0814, 0.8627, 0.8065], ["O", 0.0113, 0.3583, 0.4393], ["Ta", 0.6711, 0.6245, 0.385], ["O", 0.1054, 0.1687, 0.0113], ["O", 0.1666, 0.6785, 0.0686], ["O", 0.3275, 0.4894, 0.7466], ["Ta", 0.3645, 0.6214, 0.6202], ["O", 0.6347, 0.3184, 0.142], ["Ta", 0.4585, 0.9401, 0.5934], ["N", 0.4708, 0.7602, 0.6256], ["O", 0.518, 0.2841, 0.5729], ["O", 0.0261, 0.8765, 0.0527], ["O", 0.9373, 0.0416, 0.9075], ["O", 0.316, 0.0531, 0.2851], ["Al", 0.8089, 0.8904, 0.2883], ["Ta", 0.7378, 0.4492, 0.131], ["Al", 0.3031, 0.3244, 0.2763], ["O", 0.1956, 0.0766, 0.814], ["O", 0.1381, 0.877, 0.3029], ["Al", 0.812, 0.1302, 0.8956], ["Al", 0.7788, 0.9786, 0.6717], ["O", 0.8958, 0.4776, 0.0551], ["Al", 0.3049, 0.0979, 0.7072], ["Al", 0.8835, 0.79, 0.0586], ["Ta", 0.3358, 0.6035, 0.1178], ["O", 0.9433, 0.6823, 0.6587], ["O", 0.914, 0.1665, 0.3712], ["O", 0.7831, 0.8425, 0.7737], ["O", 0.8165, 0.9174, 0.1336], ["Al", 0.6889, 0.0872, 0.4199], ["O", 0.1402, 0.2829, 0.2431], ["N", 0.0797, 0.5492, 0.855], ["Ta", 0.1029, 0.0222, 0.9391], ["Al", 0.1654, 0.2829, 0.0924], ["O", 0.9133, 0.7105, 0.9199], ["O", 0.791, 0.2788, 0.917], ["O", 0.3231, 0.2583, 0.6944], ["Al", 0.2382, 0.578, 0.8317], ["Al", 0.4467, 0.186, 0.4747], ["O", 0.8249, 0.5304, 0.8033], ["Al", 0.6296, 0.7186, 0.1441], ["Al", 0.7341, 0.4038, 0.8509], ["N", 0.2799, 0.6203, 0.4741], ["Al", 0.1832, 0.8477, 0.6943], ["O", 0.948, 0.674, 0.1593], ["O", 0.7026, 0.7751, 0.2822], ["O", 0.6434, 0.3861, 0.7219], ["N", 0.6718, 0.0681, 0.9638], ["O", 0.4413, 0.2642, 0.3372], ["O", 0.9459, 0.3503, 0.7311], ["O", 0.0812, 0.5573, 0.3201], ["O", 0.4175, 0.0878, 0.9863], ["O", 0.8542, 0.4226, 0.276], ["Al", 0.8439, 0.3075, 0.3957], ["Al", 0.7551, 0.6358, 0.9076], ["N", 0.119, 0.0991, 0.424], ["O", 0.6298, 0.6629, 0.8124], ["O", 0.5134, 0.6713, 0.384], ["O", 0.48, 0.5048, 0.6056], ["O", 0.3707, 0.8702, 0.4476], ["Al", 0.9292, 0.5767, 0.2881], ["O", 0.1295, 0.4336, 0.0594], ["Al", 0.369, 0.7262, 0.3775], ["Al", 0.0603, 0.2351, 0.3629], ["O", 0.7971, 0.2998, 0.5482], ["Al", 0.9371, 0.7985, 0.7734], ["N", 0.6178, 0.933, 0.6568], ["Al", 0.3544, 0.0887, 0.1333], ["O", 0.9088, 0.8777, 0.407], ["O", 0.7911, 0.1213, 0.7398], ["O", 0.3076, 0.7378, 0.2305], ["O", 0.5425, 0.0624, 0.4712], ["Ta", 0.6512, 0.0004, 0.1219], ["O", 0.7153, 0.0126, 0.2917], ["O", 0.9143, 0.8962, 0.6245], ["Ta", 0.2296, 0.9819, 0.4044], ["O", 0.7229, 0.7265, 0.5412], ["O", 0.7357, 0.7217, 0.0343], ["O", 0.7942, 0.0453, 0.5249], ["N", 0.678, 0.5655, 0.2238], ["Ta", 0.6387, 0.7614, 0.6804], ["O", 0.3385, 0.0859, 0.5413], ["O", 0.2541, 0.3619, 0.4234], ["Al", 0.8839, 0.7573, 0.5222], ["O", 0.5644, 0.8665, 0.106], ["O", 0.3156, 0.2444, 0.1316], ["Al", 0.6587, 0.3648, 0.571], ["O", 0.9953, 0.1344, 0.6214], ["O", 0.1286, 0.9077, 0.5518], ["O", 0.5274, 0.1014, 0.1838], ["Ta", 0.1653, 0.8368, 0.1475], ["O", 0.4902, 0.6496, 0.1131], ["O", 0.8651, 0.6403, 0.4094], ["Ta", 0.1492, 0.4822, 0.4513], ["O", 0.6844, 0.2361, 0.3623]]}, "run_times": ["r²SCAN and HSE06 on the channel in our DFT code, 2 runs (3 to 12 atoms): 17 to 235 s each on 16 vCPUs (AMD EPYC, Intel Xeon).", "melt, quench and vibrations of the glass with PET-MAD, 6 runs (112 atoms): 1,071 to 1,195 s each on 4 vCPUs (Intel Xeon).", "r²SCAN relaxation of the glass in our DFT code, 6 runs (112 atoms): 168 to 369 s each on 16 vCPUs (AMD EPYC, Intel Xeon).", "levels of the glass in our DFT code, once with HSE06 and twice with dielectric-dependent PBE0, 6 runs (112 atoms): 182 to 324 s each on 16 vCPUs (AMD EPYC).", "melt and quench of the film with PET-MAD, 16 runs (166 atoms): 1,031 to 3,169 s each on 4 vCPUs (AMD EPYC, Intel Xeon).", "relaxation of the sheet on the film with PET-MAD and D3, 16 runs (202 atoms): 475 to 1,408 s each on 4 vCPUs (AMD EPYC, Intel Xeon).", "r²SCAN+rVV10 relaxation of the stack in our DFT code, 16 runs (202 atoms): 98 to 192 s each on 16 vCPUs (AMD EPYC, Intel Xeon)."]}